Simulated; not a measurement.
{"film": "amorphous InGaZnO₄ (cooled at 3 K/ps)", "defect": "one added H", "method": "Plane-wave PAW DFT in VASP 6.6.1, with the potentials In_d, Ga_d_GW, Zn, O and H, at 450 eV, in a periodic amorphous cell of about 72 metal atoms, made self-consistent at the one k-point (¼, ¼, ¼). Each run begins with a rough one in PBEsol, which in a charged cell gives a BRMIX warning, as it starts from neutral atoms. Every run is a single point at a structure that r²SCAN relaxed in our DFT code, in a cell that a learned potential had quenched. A defect's structure is a minimum from a search about one site. It needn't be the lowest there, nor its charge the stable one. The cell has one defect for about 100 O, and a uniform background cancels any charge. Its O are matched to the perfect film's by the least movement, which also names any vacant site, and a distance from the defect is from the nearest of that site and its H. The O K edge is the absorption of X-rays by one O's 1s electron, in the dipole approximation, as the mean of three polarisations. The cell is made self-consistent, without spin, with a whole 1s electron or half of one taken from that O and from the cell, in the meta-GGA r²SCAN or LAK. With that density held, the empty levels are found at four special k-points. A line's energy is its level, plus the cost in total energy of the whole hole in the same functional, plus one constant for each method, which puts crystalline ZnO's highest peak at 537.6 eV, the median of seven published spectra, which span 1.1 eV. Lines are Gaussians, 1 eV wide at half height, and there are no vibrations or excitations of a second electron. Everything is for 528 to 548 eV. The edge is where the cross-section first reaches 0.25 Mb, the mean energy is weighted by it, and a peak is a maximum that stands out by 3% of the highest. An initial-state shift is the depth of r²SCAN's 1s level with no hole, less the mean in the perfect cell. For that, the levels of the half of the atoms that lie furthest from the defect are aligned with the perfect cell's. The O is the hydroxyl's, or at a vacancy the one within 4 Å whose level the vacancy changes most, up or down. It's compared with the O at the same site of the perfect film. A film's spectrum would be the mean over all its O. The initial-state shifts aren't corrected for the charged defect's periodic images or background. In, Ga and Zn count as bonded to O within 2.65, 2.35 and 2.5 Å, and to H within 2.45, 2.2 and 2.25, and H to O within 1.3.", "film's_making": "The film is modelled by 8 cubic, periodic and stoichiometric cells of 168 atoms, with no surface and no hydrogen of their own. A learned potential cooled each from a melt, at 3 K/ps from 1,900 to 700 K, at no pressure. r²SCAN relaxed the cells to zero pressure, though a cube keeps a shear stress of about 1 GPa, and aged them: it put a vacancy (neutral, and +2) or a proton at each O, or a hydride beside each metal atom, relaxed, undid that and relaxed again, and kept any form that was over 0.04 eV lower with no O–O or metal–metal bond. A wider search can still find lower ones. A sputtered or ALD film isn't made so, and its structure may differ.", "known_errors": "At three sites in r²SCAN with a whole hole, a 3×3×3 mesh in place of the four k-points changed the cross-section by 1% on average, and moved the edge and peaks by at most 0.1 eV, though a faint peak can come or go. No larger cell was tried, and no second code has repeated a spectrum.", "lab_check": "Six measured peaks of crystalline β-Ga₂O₃, In₂O₃ and Mg(OH)₂ were compared with our nearest ones. On the scale that we had fixed beforehand, from the highest peaks of ZnO and MgO, r²SCAN's with a whole hole were 1.0 eV off on average, or 30% of the peaks' spacing, which misses our bar of 15%. That matched different peaks of MgO, so after seeing the spectra we set the scale here on ZnO alone. On it the miss is 0.5 eV (15%) with a whole hole in either functional, which is no fresh test. Half a hole does as well on the oxides, but gives no separate first peak in the hydroxide. The heights weren't checked, and we found no measured spectrum of a film like these or of a defect.", "series": "O K edges: added H atoms in amorphous InGaZnO₄ (cooled at 3 K/ps)", "cell": {"name": "cell 2, site 90", "atoms_with_no_defect": "In24 Ga24 Zn24 O96", "side_Å": 12.95, "film's_density_g/cm³": 5.88}, "charge": "+1", "hydrogen_is": "a hydroxyl", "atoms_within_4_Å_of_the_defect_or_described_below,_by_their_numbers_in_this_cell,_xyz_in_Å": "H 168: 0.00 0.00 0.00; O 165: -0.49 -0.84 -0.07; O 136: 1.91 0.54 0.42; Zn 69: -0.69 -1.05 -2.04; Zn 51: -1.50 -1.37 1.53; In 7: 1.47 -0.48 2.17; O 118: -0.54 1.13 -2.37; Ga 34: 2.44 -0.44 -1.02; O 79: 0.27 2.67 0.25; Zn 53: -1.21 2.31 -0.98; O 91: 1.38 -1.37 -2.30; O 77: 0.60 1.34 2.94; O 119: 0.04 -1.78 2.84; Ga 37: -0.25 2.81 1.98; O 117: -2.39 -0.09 2.66; Ga 35: -3.07 1.40 1.55; Zn 61: 1.21 1.77 -3.09; O 137: -3.76 0.00 0.34; Zn 71: 3.09 2.07 1.01; O 90: -2.83 2.64 0.09; O 115: 2.98 0.81 -2.36; O 160: -2.27 -3.02 0.92; O 131: 3.59 -1.66 -0.33; O 153: -0.58 -3.36 -2.04", "about_this_form": ["A wider search in r²SCAN has since found a lower form at this site and charge.", "The film doesn't go back once this defect is undone, so its changes include a lasting rearrangement."], "O": "atom 165", "is": "a hydroxyl's O", "neighbours_(and_how_many_O_each_metal_has)": "Zn at 1.97 Å (4 O), Zn at 1.99 Å (5 O); H at 0.972 Å", "from_the_defect_Å": 0.97, "in_the_perfect_film": "Zn at 1.92 Å (4 O), Zn at 1.95 Å (5 O), In at 2.33 Å (5 O)", "moved_from_there_Å": 0.71, "initial-state_shift_in_r²SCAN_eV": 0.57, "of_which_the_change_from_the_perfect_film_eV": 0.83, "absorption_in_the_perfect_film": {"cross-section_in_Mb_at_every_0.5_eV_from_528_eV": {"r²SCAN, whole hole": "0.00 0.00 0.00 0.00 0.01 0.05 0.17 0.44 0.74 0.93 0.98 0.91 0.85 0.79 0.75 0.72 0.62 0.56 0.53 0.50 0.48 0.49 0.51 0.49 0.44 0.37 0.32 0.31 0.34 0.39 0.46 0.52 0.53 0.51 0.50 0.49 0.48 0.49 0.48 0.43 0.39", "r²SCAN, half a hole": "0.00 0.00 0.00 0.01 0.04 0.11 0.26 0.47 0.70 0.91 0.95 1.04 1.06 0.93 0.90 0.88 0.83 0.75 0.67 0.60 0.58 0.63 0.67 0.62 0.50 0.41 0.37 0.37 0.40 0.47 0.54 0.58 0.59 0.59 0.56 0.55 0.57 0.56 0.51 0.46 0.46", "LAK, whole hole": "0.00 0.00 0.00 0.00 0.02 0.07 0.21 0.52 0.81 0.94 0.94 0.87 0.81 0.73 0.69 0.67 0.60 0.55 0.51 0.48 0.45 0.46 0.48 0.48 0.43 0.36 0.31 0.30 0.33 0.38 0.45 0.52 0.52 0.51 0.51 0.49 0.49 0.49 0.46 0.42 0.38"}, "peaks_in_eV_(and_Mb)": {"r²SCAN, whole hole": "532.9 (0.99), 539.0 (0.51), 543.8 (0.54)", "r²SCAN, half a hole": "533.8 (1.08), 539.0 (0.67), 544.3 (0.59)", "LAK, whole hole": "532.7 (0.96), 539.1 (0.49), 543.8 (0.53)"}, "edge_eV": {"r²SCAN, whole hole": 531.18, "r²SCAN, half a hole": 530.98, "LAK, whole hole": 531.07}, "mean_energy_eV": {"r²SCAN, whole hole": 538.51, "r²SCAN, half a hole": 538.51, "LAK, whole hole": 538.47}}, "absorption_with_the_defect": {"cross-section_in_Mb_at_every_0.5_eV_from_528_eV": {"r²SCAN, whole hole": "0.00 0.00 0.00 0.00 0.00 0.00 0.00 0.00 0.02 0.06 0.17 0.35 0.50 0.66 0.81 0.98 1.19 1.39 1.39 1.17 1.01 0.87 0.68 0.53 0.46 0.49 0.55 0.57 0.52 0.43 0.42 0.46 0.48 0.49 0.50 0.48 0.42 0.37 0.38 0.43 0.45", "r²SCAN, half a hole": "0.00 0.00 0.00 0.00 0.00 0.00 0.00 0.01 0.03 0.08 0.17 0.26 0.36 0.47 0.55 0.68 0.82 0.93 1.05 1.10 1.17 1.27 1.21 0.94 0.75 0.75 0.79 0.75 0.61 0.52 0.54 0.58 0.60 0.62 0.61 0.57 0.52 0.49 0.47 0.49 0.50", "LAK, whole hole": "0.00 0.00 0.00 0.00 0.00 0.00 0.00 0.00 0.02 0.06 0.17 0.36 0.53 0.68 0.84 1.02 1.21 1.39 1.37 1.13 0.95 0.83 0.65 0.50 0.43 0.46 0.54 0.57 0.52 0.43 0.41 0.45 0.48 0.48 0.49 0.47 0.42 0.38 0.38 0.42 0.44"}, "peaks_in_eV_(and_Mb)": {"r²SCAN, whole hole": "536.7 (1.43), 541.4 (0.58), 544.9 (0.50)", "r²SCAN, half a hole": "538.6 (1.28), 541.1 (0.79), 544.4 (0.62)", "LAK, whole hole": "536.7 (1.42), 541.5 (0.57), 545.0 (0.49)"}, "edge_eV": {"r²SCAN, whole hole": 533.23, "r²SCAN, half a hole": 533.46, "LAK, whole hole": 533.23}, "mean_energy_eV": {"r²SCAN, whole hole": 539.41, "r²SCAN, half a hole": 540.12, "LAK, whole hole": 539.36}}, "change_from_the_perfect_film_eV": {"edge": {"r²SCAN, whole hole": 2.05, "r²SCAN, half a hole": 2.48, "LAK, whole hole": 2.15}, "mean energy": {"r²SCAN, whole hole": 0.89, "r²SCAN, half a hole": 1.61, "LAK, whole hole": 0.89}}, "run_times": ["r²SCAN ground state, with core levels and field gradients, in VASP, 2 runs (168 to 169 atoms): 444 to 777 s each on 16 vCPUs (AMD EPYC, Intel Xeon).", "r²SCAN single point with a core hole, and its absorption at that density, in VASP, 2 runs (168 to 169 atoms): 1,910 to 2,172 s each on 16 vCPUs (AMD EPYC, Intel Xeon).", "r²SCAN single point with half a core hole, and its absorption at that density, in VASP, 2 runs (168 to 169 atoms): 2,045 to 2,588 s each on 16 vCPUs (AMD EPYC).", "LAK single point with a core hole, and its absorption at that density, in VASP, 2 runs (168 to 169 atoms): 2,002 to 2,909 s each on 16 vCPUs (AMD EPYC, Intel Xeon).", "LAK ground state, with core levels and field gradients, in VASP, 2 runs (168 to 169 atoms): 808 to 940 s each on 16 vCPUs (AMD EPYC)."]}